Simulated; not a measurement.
{"formula": "BaMnPF", "space_group": "P4/nmm", "property": "electric field gradients and quadrupole couplings", "method": {"name": "r²SCAN", "program": "dft", "known_error": "In our tests on 74 crystals, none a known magnet or with a U, 83 quadrupole couplings lay typically 10% from the measured ones, but small ones can be far off, and in four salts with nearly degenerate d orbitals Fe's Mössbauer splittings were mostly 1.6 to 3 times too large."}, "notes": ["The gradients are for atoms at rest. Vzz is the tensor's principal value of largest size. A coupling is the size of eQVzz/h, for the isotope's tabulated quadrupole moment Q (Stone, IAEA, INDC(NDS)-0833, 2021).", "The gradients are those of the magnetic state, whose order, uneven filling of the orbitals or slight distortion can give a site a gradient or an asymmetry that the structure's symmetry forbids. Where it makes a site's atoms differ, the largest is given. An NQR line leaves out the hyperfine field of that order, which would split it.", "The remaining notes are on the crystal's structure and ground state.", "r²SCAN can choose the wrong magnetic order, or give one to a crystal that really has none."], "caution": "The crystal's structure or ground state is in some doubt; see the notes after the results.", "structure": {"origin_choice": 2, "cell": {"a": 4.166, "c": 9.522}, "sites": [["Ba", "2c", 0.25, 0.25, 0.3329], ["Mn", "2a", 0.75, 0.25, 0], ["P", "2c", 0.25, 0.25, 0.8593], ["F", "2b", 0.75, 0.25, 0.5]], "relaxed_in": "r²SCAN", "starting_structure": "a measured one from the Crystallography Open Database"}, "values": {"sites": {"Ba": {"Vzz_1e21_V_per_m2": -3.01, "asymmetry": 0.0, "isotope": "137Ba", "quadrupole_coupling_size_MHz": 17.2, "highest_NQR_line_MHz": 8.58}, "Mn": {"Vzz_1e21_V_per_m2": 2.93, "asymmetry": 0.0, "Vzz_axis": "along c", "isotope": "55Mn", "quadrupole_coupling_size_MHz": 23.4, "highest_NQR_line_MHz": 7.02}, "P": {"Vzz_1e21_V_per_m2": -1.15, "asymmetry": 0.0}, "F": {"Vzz_1e21_V_per_m2": 1.23, "asymmetry": 0.0}}}, "ground_state": {"method": "r²SCAN", "program": "dft", "energy_above_hull_meV_per_atom": 0, "magnetic_order": "antiferromagnetic"}, "notes_on_the_results": {"notes": ["By Löwdin's projections, Mn's d orbitals hold 5.52 electrons, and dxy + dx²−y² − (dxz + dyz)/2 − dz² is +0.07, with z along the axis of Vzz. These counts move charge from anions to cations, so they compare only between sites with like neighbours, and to about 0.03 electron. A positive imbalance makes Vzz more positive, but uneven p orbitals, which aren't counted, often outweigh it.", "The remaining notes are on the crystal's structure and ground state.", "Without a U, the gap in r²SCAN of a compound with moments on an open d shell can be several times too narrow."]}, "run_times": {"this_property": ["r²SCAN single point with electric field gradients (8 atoms, 256 k-points, spin-polarised): 32 s on 4 vCPUs (Intel Xeon).", "r²SCAN single point (8 atoms, 256 k-points, spin-polarised): 30 s on 4 vCPUs (AMD EPYC).", "Together these used 4.1 vCPU-minutes."]}}